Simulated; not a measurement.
{"material": "Be₅Au on diamond(110)", "family": "contacts to diamond", "design": {"semiconductor": "diamond", "face": "(110)", "contact": "Be5Au", "termination": null}, "name": "Be₅Au on diamond(110)", "semiconductor": "diamond", "semiconductor_face": "(110)", "contact": "Be5Au", "contact_structure": "relaxed from COD 1510596", "contact_space_group": "F-43m", "spin": "none, so any magnetic order is left out", "terminating_element": null, "segregated_element": null, "method": "Periodic cells of alternating semiconductor and contact, each with two interfaces and its own orientation of the contact, which takes the strain. The learned potential PET-MAD chose each cell's endings and arrangement. Our DFT code then relaxed all but the semiconductor's middle in r²SCAN (PAW, 480 eV). A barrier joins r²SCAN's Fermi level to the bulk's HSE06 band edges through the electrostatic potential in that middle, with spin–orbit coupling in the valence edge. It and the interface energy are means of the cell's two interfaces. The interface energy is against the bulk semiconductor and the strained contact, whose strain energy is the learned potential's, at the chemical potentials given, which are in the middle of any range that is left free, and against the pure element for any added atoms. That with no reservoir has each cell at the potentials that favour it least, of those that the two crystals allow. A relaxation has settled once its forces are under 0.12 eV/Å and the next step promises under 0.03 eV, or once they are under 0.35 eV/Å and two steps have gained under 0.03 eV.", "check_against_measurements": {"summary": "This method failed its comparison with measurements on such contacts. Against published hole barriers of 38 contacts on bare or terminated diamond, it was 0.62 eV off (root mean square), and 0.31 eV too high on average. The difference between two contacts or terminations was 0.66 eV off, which ties with the 0.67 eV of predicting none. Compounds and interface energies are unchecked. That comparison came before terminated faces were made to keep their order, and a rerun of most of those cases was no better. The calculated gap is 5.30 eV, against a measured 5.47 (as quoted by Baumann and Nemanich, Journal of Applied Physics 83, 2072, 1998). So these values are this method's, and aren't known to be a real contact's.", "properties": {}}, "notes": ["with one cell, the barrier is that of the arrangement found, and another search could give a different one", "every interface is clean and at 0 K; the search lets the outer 3 to 4 Å of each crystal mix, which for a reactive metal can take up most or all of the contact, as that may be only 11 Å thick", "the search is short and can miss the lowest arrangement, and the barriers have no image lowering or band bending", "the k-mesh is shifted to leave out the zone's centre, so states at a band's very edge aren't sampled; a negative barrier means that the Fermi level lies in the band, and its size is rough", "VASP supplied the band edges' small steps from the k-mesh to the true extrema, and the spin–orbit shift"], "electron_barrier_eV": 4.49, "hole_barrier_eV": 0.81, "hse06_band_gap_eV": 5.3, "interface_energy_J_per_m2": 3.59, "interface_energy_with_no_reservoir_J_per_m2": 3.69, "values_are": "means over the cells", "cells_without_a_result": 0, "barrier_standard_error_eV": 0.14, "barrier_standard_error_is": "from the 0.14 eV by which such a contact's cells usually scatter", "chemical_potentials_against_the_elements_eV": {"C": 0.0, "Be": -0.05, "Au": -0.27}, "cells": [{"contact_face": "(110)", "contact_strains_percent": [1.1, 1.1], "area_angstrom2": 26.9, "formula": "C90Au5Be31", "electron_barrier_eV": 4.49, "hole_barrier_eV": 0.81, "interface_energy_J_per_m2": 3.59, "k_mesh": [6, 4, 1], "largest_force_eV_per_angstrom": 0.273, "relaxation_settled": true, "thickest_mixed_layer_angstrom": 0.0, "contact_atoms": 36, "contact_atoms_over_3.6_angstrom_from_the_semiconductors": 20, "structure_from_the_learned_potential": {"lattice_angstrom": [[2.518, 3.561, 0.0], [-5.035, 3.561, 0.0], [2.507, -0.006, 32.399]], "species": ["Be", "Be", "Be", "Au", "Be", "Be", "Be", "Be", "Be", "Be", "C", "C", "C", "C", "C", "C", "C", "C", "C", "C", "C", "C", "C", "C", "C", "C", "C", "C", "C", "C", "C", "C", "C", "C", "C", "C", "C", "C", "C", "C", "C", "C", "C", "C", "C", "C", "C", "C", "C", "C", "C", "C", "C", "C", "C", "C", "C", "C", "C", "C", "C", "C", "C", "C", "C", "C", "C", "C", "C", "C", "C", "C", "C", "C", "C", "C", "C", "C", "C", "C", "C", "C", "C", "C", "C", "C", "C", "C", "C", "C", "C", "C", "C", "C", "C", "C", "C", "C", "C", "C", "Be", "Be", "Be", "Be", "Be", "Be", "Au", "Be", "Be", "Be", "Be", "Au", "Be", "Be", "Be", "Be", "Be", "Au", "Be", "Be", "Be", "Be", "Be", "Au", "Be", "Be"], "cartesian_positions_angstrom": [[-3.115, 5.582, -13.562], [-1.752, 1.977, -13.519], [0.155, 0.564, -12.677], [0.079, 3.383, -12.645], [-1.193, 5.535, -12.529], [-2.488, 3.794, -12.528], [-3.131, 5.609, -11.278], [-3.754, 3.605, -10.571], [0.972, 3.98, -10.537], [-1.294, 3.754, -10.513], [1.255, 1.787, -9.512], [-1.267, 1.798, -9.49], [-2.505, 6.193, -9.466], [-1.249, 5.306, -9.456], [-0.007, 2.682, -9.449], [-2.526, 2.664, -9.443], [-0.008, 0.003, -8.209], [-3.787, 4.438, -8.208], [-2.526, 3.563, -8.178], [-1.261, 0.895, -8.18], [0.002, 3.553, -8.165], [-1.253, 4.435, -8.16], [-3.776, 5.339, -6.938], [-2.516, 6.227, -6.936], [-1.256, 1.78, -6.915], [-1.26, 5.338, -6.92], [-2.521, 2.666, -6.919], [0.005, 2.665, -6.916], [-0.003, -0.004, -5.668], [-3.776, 4.445, -5.669], [-1.26, 0.883, -5.656], [-2.522, 3.553, -5.66], [-0.003, 3.56, -5.663], [-1.268, 4.448, -5.66], [-2.524, 6.226, -4.404], [1.253, 1.777, -4.408], [-0.004, 2.668, -4.402], [-2.525, 2.663, -4.401], [-1.266, 5.336, -4.401], [-1.263, 1.78, -4.404], [-2.518, 3.561, -3.147], [-1.259, 4.451, -3.147], [-2.518, 7.121, -3.147], [-3.777, 4.451, -3.147], [0.0, 3.561, -3.147], [-1.259, 0.89, -3.147], [-1.259, 5.341, -1.888], [-2.518, 2.67, -1.888], [-3.777, 5.341, -1.888], [-2.518, 6.231, -1.888], [-1.259, 1.78, -1.888], [0.0, 2.67, -1.888], [-2.518, 3.561, -0.629], [-1.259, 4.451, -0.629], [-2.518, 7.121, -0.629], [-3.777, 4.451, -0.629], [0.0, 3.561, -0.629], [1.259, 4.451, -0.629], [-1.259, 5.341, 0.629], [-2.518, 2.67, 0.629], [-3.777, 5.341, 0.629], [-2.518, 6.231, 0.629], [-1.259, 1.78, 0.629], [0.0, 2.67, 0.629], [-2.518, 3.561, 1.888], [-1.259, 4.451, 1.888], [-2.518, 7.121, 1.888], [-3.777, 4.451, 1.888], [0.0, 3.561, 1.888], [1.259, 4.451, 1.888], [-1.259, 5.341, 3.147], [-2.518, 2.67, 3.147], [-3.777, 5.341, 3.147], [-2.518, 6.231, 3.147], [-1.259, 1.78, 3.147], [0.0, 2.67, 3.147], [1.261, 4.451, 4.401], [0.005, 0.003, 4.401], [0.002, 3.563, 4.402], [-3.775, 4.456, 4.406], [-1.256, 4.453, 4.412], [-2.517, 3.566, 4.407], [-1.258, 1.781, 5.661], [-2.512, 6.232, 5.659], [-0.002, 2.675, 5.663], [-3.775, 5.346, 5.669], [-1.254, 5.347, 5.68], [-2.515, 2.675, 5.672], [1.267, 4.439, 6.907], [-5.029, 3.56, 6.918], [-0.004, 3.565, 6.925], [-3.777, 4.46, 6.93], [-1.263, 4.442, 6.949], [-2.524, 3.569, 6.956], [-0.009, 2.667, 8.188], [-2.524, 6.24, 8.197], [-1.25, 1.748, 8.204], [-2.504, 2.634, 8.215], [1.247, 1.8, 8.237], [-1.26, 5.347, 8.259], [1.218, 3.756, 9.259], [-4.071, 3.994, 9.292], [-1.235, 3.603, 9.323], [-0.615, 5.616, 10.019], [0.023, 3.793, 11.274], [-1.202, 1.974, 11.28], [-2.448, 6.947, 11.388], [-2.377, 4.121, 11.412], [0.756, 1.978, 12.266], [-0.607, 5.578, 12.307], [1.246, 4.235, 13.343], [-1.185, 3.318, 13.462], [-2.458, 5.546, 13.438], [-3.685, 3.777, 13.452], [0.696, 1.99, 14.488], [-0.554, 5.54, 14.505], [-2.474, 4.235, 15.568], [-2.447, 6.886, 15.574], [-1.189, 1.976, 15.573], [0.078, 3.765, 15.574], [-0.555, 5.537, 16.64], [0.697, 1.99, 16.656], [1.251, 4.228, 17.788], [-1.184, 3.314, 17.681], [-2.458, 5.543, 17.708], [-3.685, 3.774, 17.695]]}, "structure_relaxed_in_r2scan": {"lattice_angstrom": [[2.518, 3.561, 0.0], [-5.035, 3.561, 0.0], [2.497, 0.021, 32.364]], "species": ["Be", "Be", "Be", "Au", "Be", "Be", "Be", "Be", "Be", "Be", "C", "C", "C", "C", "C", "C", "C", "C", "C", "C", "C", "C", "C", "C", "C", "C", "C", "C", "C", "C", "C", "C", "C", "C", "C", "C", "C", "C", "C", "C", "C", "C", "C", "C", "C", "C", "C", "C", "C", "C", "C", "C", "C", "C", "C", "C", "C", "C", "C", "C", "C", "C", "C", "C", "C", "C", "C", "C", "C", "C", "C", "C", "C", "C", "C", "C", "C", "C", "C", "C", "C", "C", "C", "C", "C", "C", "C", "C", "C", "C", "C", "C", "C", "C", "C", "C", "C", "C", "C", "C", "Be", "Be", "Be", "Be", "Be", "Be", "Au", "Be", "Be", "Be", "Be", "Au", "Be", "Be", "Be", "Be", "Be", "Au", "Be", "Be", "Be", "Be", "Be", "Au", "Be", "Be"], "cartesian_positions_angstrom": [[-3.098, 5.555, -13.522], [-1.734, 1.945, -13.466], [0.153, 0.554, -12.652], [0.111, 3.337, -12.632], [-1.169, 5.48, -12.432], [-2.502, 3.763, -12.489], [-3.118, 5.588, -11.258], [-3.75, 3.588, -10.569], [0.958, 3.991, -10.543], [-1.313, 3.748, -10.522], [1.263, 1.79, -9.503], [-1.261, 1.795, -9.478], [-2.499, 6.204, -9.465], [-1.247, 5.313, -9.448], [0.001, 2.674, -9.45], [-2.518, 2.662, -9.449], [-0.002, 0.014, -8.207], [-3.771, 4.445, -8.21], [-2.516, 3.557, -8.185], [-1.258, 0.899, -8.18], [0.008, 3.56, -8.176], [-1.251, 4.431, -8.17], [-3.775, 5.341, -6.941], [-2.512, 6.227, -6.94], [-1.253, 1.785, -6.92], [-1.254, 5.336, -6.925], [-2.519, 2.668, -6.925], [0.006, 2.667, -6.924], [-0.002, -0.002, -5.67], [-3.776, 4.449, -5.672], [-1.26, 0.89, -5.661], [-2.518, 3.558, -5.664], [0.002, 3.557, -5.664], [-1.258, 4.446, -5.664], [-2.518, 6.225, -4.407], [1.257, 1.778, -4.41], [-0.001, 2.669, -4.403], [-2.521, 2.668, -4.405], [-1.259, 5.335, -4.405], [-1.26, 1.78, -4.404], [-2.518, 3.561, -3.147], [-1.259, 4.451, -3.147], [-2.518, 7.121, -3.147], [-3.777, 4.451, -3.147], [0.0, 3.561, -3.147], [-1.259, 0.89, -3.147], [-1.259, 5.341, -1.888], [-2.518, 2.67, -1.888], [-3.777, 5.341, -1.888], [-2.518, 6.231, -1.888], [-1.259, 1.78, -1.888], [0.0, 2.67, -1.888], [-2.518, 3.561, -0.629], [-1.259, 4.451, -0.629], [-2.518, 7.121, -0.629], [-3.777, 4.451, -0.629], [0.0, 3.561, -0.629], [1.259, 4.451, -0.629], [-1.259, 5.341, 0.629], [-2.518, 2.67, 0.629], [-3.777, 5.341, 0.629], [-2.518, 6.231, 0.629], [-1.259, 1.78, 0.629], [0.0, 2.67, 0.629], [-2.518, 3.561, 1.888], [-1.259, 4.451, 1.888], [-2.518, 7.121, 1.888], [-3.777, 4.451, 1.888], [0.0, 3.561, 1.888], [1.259, 4.451, 1.888], [-1.259, 5.341, 3.147], [-2.518, 2.67, 3.147], [-3.777, 5.341, 3.147], [-2.518, 6.231, 3.147], [-1.259, 1.78, 3.147], [0.0, 2.67, 3.147], [1.256, 4.453, 4.402], [0.0, 0.008, 4.403], [-0.0, 3.567, 4.4], [-3.774, 4.453, 4.404], [-1.258, 4.449, 4.406], [-2.519, 3.566, 4.409], [-1.257, 1.784, 5.66], [-2.51, 6.236, 5.662], [-0.004, 2.672, 5.656], [-3.773, 5.354, 5.658], [-1.258, 5.347, 5.669], [-2.515, 2.669, 5.671], [1.263, 4.441, 6.904], [-5.031, 3.573, 6.914], [-0.001, 3.565, 6.912], [-3.772, 4.462, 6.912], [-1.259, 4.445, 6.932], [-2.521, 3.571, 6.94], [-0.001, 2.667, 8.172], [-2.52, 6.247, 8.189], [-1.249, 1.76, 8.181], [-2.506, 2.643, 8.198], [1.257, 1.801, 8.21], [-1.263, 5.352, 8.226], [1.192, 3.757, 9.254], [-4.087, 4.004, 9.279], [-1.24, 3.593, 9.296], [-0.618, 5.595, 9.99], [0.001, 3.777, 11.224], [-1.186, 1.934, 11.168], [-2.422, 6.911, 11.365], [-2.379, 4.131, 11.384], [0.766, 1.961, 12.203], [-0.595, 5.571, 12.259], [1.307, 4.2, 13.317], [-1.177, 3.319, 13.43], [-2.446, 5.537, 13.405], [-3.672, 3.771, 13.423], [0.717, 1.993, 14.458], [-0.526, 5.532, 14.471], [-2.467, 4.23, 15.551], [-2.418, 6.872, 15.55], [-1.161, 1.966, 15.55], [0.1, 3.758, 15.55], [-0.528, 5.534, 16.629], [0.716, 1.995, 16.642], [1.303, 4.202, 17.781], [-1.179, 3.322, 17.671], [-2.448, 5.54, 17.695], [-3.674, 3.774, 17.677]]}}], "notes_on_the_results": {"notes": ["the search could add or remove atoms at the chemical potentials given, as if from a reservoir, and the interface energy includes what that gained; had the two crystals been their only source, with pure elements left over, the same cells would give 3.69 J/m², or less if those elements reacted in turn"]}, "run_times": ["structure search with the learned potential PET-MAD (126 atoms): 653 s on 16 vCPUs (Intel Xeon).", "r²SCAN relaxation in our DFT code (126 atoms): 185 s on 16 vCPUs (Intel Xeon).", "r²SCAN single point in our DFT code (126 atoms): 265 s on 16 vCPUs (Intel Xeon)."]}